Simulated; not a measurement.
{"formula": "Pb3MgCl8", "space_group": "R-3m", "property": "relaxed structure and formation energy", "method": {"name": "r²SCAN+rVV10", "program": "dft", "known_error": "On layered crystals in our tests, it missed measured formation enthalpies by 0.08 eV per atom and volumes by 1.9% on average. Its competing phases and elements may have used any of our builds. Put on one zero, their energies agreed within 0.13 meV per atom in nine of ten, but about one magnetic run in fifty ended in another state."}, "notes": ["A learned potential took the relaxation's first steps, and DFT finished it. No distortion of lower symmetry was looked for, except any that an order of spins or orbitals brings, so the crystal may be unstable against one.", "The values with spin–orbit coupling rest on a further run, with no atom moved. All the others leave it out. In our tests on four compounds of Pb, formation energies lay 0.12 eV per atom below measured enthalpies on average without the coupling, and 0.03 below with it.", "The hull is built from a list of measured and predicted phases of these elements, in the same method. Most of those were relaxed by a learned potential and then loosely by DFT, which in a few left the potential's cell as it was.", "Without spin–orbit coupling, which lowers free atoms of Tl, Pb, Bi and Po, the cohesive energy is too high.", "A label such as Cl1 counts that element's sites, in the structure's order.", "The formation energy is relative to fcc Pb, hcp Mg and Cl₂ molecules.", "Our list of phases has no other structure of this formula, so none was compared.", "Without spin–orbit coupling, the gap in r²SCAN+rVV10 of a halide of Tl or Pb is typically about 10% too narrow.", "With spin–orbit coupling a gap in r²SCAN+rVV10 is usually too narrow, so it needn't be nearer the real one than the gap without."], "structure": {"cell": {"a": 8.358, "c": 17.096}, "sites": [["Pb", "9d", 0.5, 0, 0.5], ["Mg", "3b", 0, 0, 0.5], ["Cl", "6c", 0, 0, 0.2553], ["Cl", "18h", 0.1477, 0.8523, 0.5821]], "relaxed_in": "r²SCAN+rVV10", "before_relaxation": {"source": "a calculated one from the Alexandria database", "space_group": "R-3m", "cell": {"a": 8.418, "c": 19.192}, "sites": [["Pb", "9d", 0.5, 0, 0.5], ["Mg", "3b", 0, 0, 0.5], ["Cl", "6c", 0, 0, 0.2486], ["Cl", "18h", 0.1476, 0.8524, 0.5739]]}}, "values": {"formation_energy_eV_per_atom": -1.563, "energy_above_hull_meV_per_atom": 92, "cohesive_energy_eV_per_atom": 3.36, "band_gap_eV": 3.54, "gap_is_direct": false, "least_direct_gap_eV": 3.67, "density_g_per_cm3": 4.48, "volume_Å3_per_atom": 28.73, "magnetic_order": "none", "formation_energy_with_spin_orbit_eV_per_atom": -1.485, "band_gap_with_spin_orbit_eV": 3.09, "least_direct_gap_with_spin_orbit_eV": 3.22, "dimensions_of_bonding": 2, "is_polar": false, "nearest_neighbours_Å": {"Mg–Cl": 2.56, "Pb–Cl": 2.85}, "neighbours": {"Pb": "6 Cl (2 at 2.85 and 4 at 2.92 Å) [PbCl₆ octahedron, angles 74 to 106°]", "Mg": "6 Cl at 2.56 Å [MgCl₆ octahedron]", "Cl1": "3 Pb at 2.85 Å", "Cl2": "1 Mg at 2.56 Å and 2 Pb at 2.92 Å"}, "lowest_mixture_of_other_formulas": [{"formula": "PbCl2", "space_group": "Pnma", "share_of_atoms": 0.75, "formation_energy_eV_per_atom": -1.464, "structure_is_from": "the Materials Project"}, {"formula": "MgCl2", "space_group": "R-3m", "share_of_atoms": 0.25, "formation_energy_eV_per_atom": -2.229, "structure_is_from": "the Materials Project"}], "energy_above_that_mixture_meV_per_atom": 92}, "notes_on_the_results": {"notes": ["Through its 6 Cl, Pb shares edges with 4 Pb and 2 Mg. Through its 6 Cl, Mg shares edges with 6 Pb.", "The strongest bonds, judged by their lengths, form layers, and the shortest contact between those is Cl–Cl at 3.51 Å.", "No moments survive from a start with parallel spins.", "The band gap is indirect, from the zone-boundary point k = (0, 0.5, 1) to a point near k = (0, 0, 0.54). The least direct gap lies at the zone-boundary point k = (0, 0, 1.5). Here k is in the reciprocal axes of the conventional cell."]}, "run_times": {"relaxation_and_ground_state": ["The learned potential PET-MAD, first guess at the structure, which DFT may not use (12 atoms): 15 s on 4 vCPUs (Intel Xeon).", "r²SCAN+rVV10 single point, 2 runs (12 atoms, 3×3×3 k-mesh): 7 s and 12 s (spin-polarised) on 4 vCPUs (Intel Xeon).", "r²SCAN+rVV10 relaxation (12 atoms, 3×3×3 k-mesh, 6 steps): 18 s on 4 vCPUs (Intel Xeon).", "r²SCAN+rVV10 relaxation (12 atoms, 5×5×5 k-mesh, 2 steps): 7 s on 16 vCPUs (Intel Xeon).", "r²SCAN+rVV10 single point with band energies (12 atoms, 3×3×3 k-mesh, bands at 43 k-points): 6 s on 16 vCPUs (Intel Xeon).", "r²SCAN+rVV10 single point with band energies (12 atoms, 3×3×3 k-mesh, bands at 33 k-points): 15 s on 4 vCPUs (Intel Xeon).", "r²SCAN+rVV10+SOC single point with band energies, 2 runs (12 atoms, 3×3×3 k-mesh): 6 s (bands at 10 k-points) and 6 s (with a search for the band edges over many further k-points) on 16 vCPUs (Intel Xeon).", "Together these used 11 vCPU-minutes."]}}